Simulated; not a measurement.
{"material": "amorphous SiO₂/largely crystalline HfO₂ with an oxide layer of 50% Cs and 50% Gd", "family": "dipole layers between amorphous silica and largely crystalline hafnia", "design": {"dopant": "Gd", "codopant": "Cs", "share": 50}, "added_cations_1e14_per_cm2": {"Cs": 3.63, "Gd": 3.63}, "method": "Learned potentials made this structure. NEP89 quenched the two films, and PET-MAD relaxed them, and then, with every mass set to 25 u, melted the middle of the stack at 5000 K, held it at 3200 K for 4.5 ps, cooled it to 1400 K in 9 ps and then to 100 K, and relaxed it. r²SCAN in VASP at 420 eV (PAW, Γ point, dipole correction) then relaxed it for up to 12 steps, towards 0.12 eV/Å. Atoms tagged 0 stayed where the potentials put them, and those tagged 2 moved as one body. A threshold shift is the vacuum step of a blank, which is the same stack with a layer of HfO₂, less this stack's. The learned potential is poor for open 4f shells, so it melted Y in place of Gd, and only the DFT relaxation tells the two apart. There Gd is trivalent, with its 4f electrons held in the core, so their levels are left out of the gap. Our DFT code has no PAW file of Eu, Gd or Yb with 4f in the core, so VASP calculated these cells. The undoped ones are our DFT code's.", "check_against_measurements": "This method missed its check: for six elements, differences between mean shifts were 0.32 V off, where 0.25 was allowed and predicting no change gives 0.44. That supports a large change's direction, and not its size. The other quantities are unchecked. No measured shift was compared for Cs. Measured with Gd alone, in other stacks: about −0.35 V from a cap of unknown dose, though +0.11 V without the gate's silicon overlayer (Caraveo-Frescas et al., Applied Physics Letters, 2012).", "limits": "There is no silicon channel, gate metal or fixed charge, and the layer was put at the interface by hand. The potentials have no explicit long-range electrostatics. PET-MAD's energies favour large dipoles more than r²SCAN's do, so it probably exaggerates differences between layers. The slab's free faces can set its gap. The melt's height is fixed by an assumed volume for each oxide, which the added thickness mostly repeats.", "note": "This is one small glass. Its step scatters from glass to glass by 0.6 to 1.2 V, depending on the layer, so only the mean of many is a prediction. A state's shares are of its weight inside VASP's PAW spheres, and another division would give other shares.", "zero_of_the_shifts": "The blank only adds HfO₂ to HfO₂, which should shift nothing, yet its vacuum step lies 0.26 ± 0.05 V from that of the stack with no layer, for an unknown cause. So the zero of these shifts is unsure by about that much, and those from the blank were mostly more negative than the measured ones.", "threshold_shift_of_all_cells_V": {"mean": -1.103, "standard_error": 0.09, "cells": 126, "mean_from_the_stack_with_no_layer": -0.842}, "r2SCAN": {"vacuum_step_hafnia_less_silica_eV": 0.411, "slab_gap_eV": 3.616, "highest_filled_state_shares": {"Si": 0.0, "O": 0.9, "Hf": 0.06, "Gd": 0.05, "Cs": 0.0}, "lowest_empty_state_shares": {"Si": 0.37, "O": 0.58, "Hf": 0.01, "Gd": 0.01, "Cs": 0.03}, "threshold_shift_V": -1.891, "largest_force_left_eV_per_angstrom": 0.18, "dopants": {"Cs": {"effective_coordination_number": 5.38, "oxygen_bond_angstrom": 3.062, "share_of_its_oxygens_on_Si": 0.68, "share_of_its_oxygens_on_Hf": 0.42}, "Gd": {"effective_coordination_number": 5.9, "oxygen_bond_angstrom": 2.313, "share_of_its_oxygens_on_Si": 0.23, "share_of_its_oxygens_on_Hf": 0.86}}, "Si_O_Si_bridges": 44, "oxygens_on_one_Si": 8, "O_O_bonds": 0}, "structure_from_the_learned_potentials": {"cell_angstrom": [10.5, 10.5, 30.0], "elements": "Si O Si O O O O O O Si O O Si O O O Si O O O Si O O O Si O O O O O Si O Si Si Si Si Si Si O O O O O Si Si O O O Si O O Si O Si Si O O Si O Si O O O O Si O O O O O Si O O Hf O O O O O O O O Hf Hf O Hf O O Hf O O O O O O O O O Hf Hf Hf Hf Hf Hf Hf O Hf O O O O O Hf Hf Hf Hf O O O Hf O O O Hf O O O Hf O O O O O Hf Hf O O O O Hf O Hf O O Gd Cs O O O O O Gd Gd Cs O Cs Gd O Cs O", "tags": "0010100110000100011111110000010100001110001101101101011001100100011011102112212211121121212121122212121112211112112122112222112222121221121212211111111111111111", "positions_angstrom": [[4.132, 8.754, 6.036], [2.688, 8.373, 5.334], [0.759, 9.179, 13.603], [7.721, 10.191, 6.397], [0.758, 10.455, 12.486], [3.812, 10.216, 6.644], [1.936, 1.716, 6.154], [4.126, 3.121, 10.301], [3.985, 9.069, 12.235], [5.612, 3.394, 6.748], [0.353, 2.418, 8.244], [10.269, 0.332, 6.75], [8.254, 7.881, 8.572], [0.981, 2.552, 13.021], [8.756, 3.938, 8.007], [3.432, 5.638, 8.454], [9.342, 2.672, 8.838], [1.922, 1.663, 10.748], [3.046, 6.586, 12.265], [6.759, 3.166, 10.942], [4.081, 7.645, 11.536], [5.793, 5.348, 9.946], [8.97, 3.546, 12.814], [1.416, 6.458, 10.262], [0.407, 1.832, 6.706], [3.043, 1.366, 8.424], [9.001, 9.326, 8.554], [4.945, 4.82, 6.325], [0.233, 7.231, 5.656], [2.12, 9.264, 14.412], [9.237, 6.753, 6.094], [3.629, 7.738, 9.96], [8.638, 3.799, 6.38], [2.546, 6.866, 9.079], [3.883, 5.871, 6.899], [1.753, 7.31, 6.182], [1.421, 6.498, 11.947], [0.029, 3.826, 13.391], [4.32, 0.546, 10.606], [9.83, 2.774, 5.879], [2.514, 5.866, 6.004], [5.71, 3.415, 8.352], [3.189, 1.029, 12.932], [5.51, 9.59, 17.083], [7.04, 8.724, 6.178], [1.239, 1.123, 16.908], [6.925, 8.808, 17.078], [8.46, 1.379, 8.36], [5.572, 3.734, 9.912], [9.966, 9.366, 14.563], [4.424, 7.41, 6.924], [8.204, 3.824, 11.403], [5.634, 8.903, 5.374], [6.736, 6.355, 10.782], [1.692, 1.27, 12.316], [9.16, 6.843, 7.717], [8.917, 5.226, 5.666], [3.359, 1.681, 9.982], [7.727, 7.417, 10.02], [3.354, 1.25, 6.855], [6.888, 8.104, 7.7], [0.7, 5.158, 12.622], [7.098, 3.296, 6.083], [4.581, 2.198, 6.344], [8.854, 0.055, 7.51], [5.839, 0.424, 12.834], [2.792, 5.363, 17.042], [1.863, 7.658, 7.801], [9.268, 3.11, 10.378], [5.675, 7.17, 11.7], [4.438, 0.146, 12.22], [8.114, 7.74, 5.431], [9.217, 1.529, 24.612], [4.291, 6.498, 17.381], [5.549, 6.618, 19.12], [6.408, 1.526, 24.662], [9.218, 5.031, 24.609], [8.087, 8.485, 21.017], [1.478, 3.278, 22.85], [3.973, 8.527, 24.613], [4.948, 0.351, 16.276], [8.344, 4.771, 16.848], [1.389, 8.523, 19.129], [0.012, 10.276, 24.238], [8.741, 1.561, 16.665], [4.174, 3.119, 20.473], [3.968, 1.534, 24.608], [5.315, 1.402, 20.599], [7.845, 1.528, 23.139], [0.066, 8.541, 20.735], [4.009, 6.777, 22.653], [1.155, 8.755, 17.138], [9.224, 8.53, 24.612], [8.116, 6.807, 18.953], [5.491, 10.034, 18.703], [3.965, 5.031, 24.613], [6.407, 5.027, 24.663], [4.003, 3.285, 22.653], [7.069, 5.048, 18.44], [5.262, 6.778, 24.238], [6.946, 8.474, 19.333], [2.597, 5.029, 23.137], [9.47, 3.369, 20.541], [9.514, 6.69, 20.502], [4.162, 7.001, 20.61], [6.728, 3.278, 22.849], [0.015, 6.778, 24.234], [8.31, 3.299, 18.849], [0.2, 10.286, 18.924], [8.121, 1.554, 21.002], [2.929, 3.01, 18.928], [9.254, 3.277, 22.655], [9.595, 3.294, 16.886], [1.518, 1.498, 19.009], [7.845, 5.028, 23.138], [4.126, 10.282, 20.464], [9.257, 10.276, 22.654], [1.158, 5.029, 24.66], [4.354, 8.423, 16.751], [9.476, 10.317, 20.562], [1.158, 1.527, 24.666], [6.414, 8.53, 24.664], [6.731, 10.277, 22.846], [5.257, 3.278, 24.236], [8.128, 10.165, 19.058], [2.805, 10.289, 18.884], [6.733, 6.779, 22.852], [5.265, 10.276, 24.237], [1.481, 10.278, 22.85], [4.008, 10.275, 22.655], [0.359, 6.783, 18.949], [9.258, 6.78, 22.652], [0.193, 4.945, 20.703], [2.6, 8.529, 23.138], [2.594, 1.529, 23.139], [2.807, 1.45, 20.972], [3.285, 5.056, 20.836], [1.484, 6.78, 22.844], [5.406, 8.617, 20.75], [0.008, 3.277, 24.239], [0.128, 1.65, 20.538], [7.85, 8.528, 23.14], [1.164, 8.527, 24.661], [2.821, 8.565, 20.994], [9.937, 10.185, 16.774], [6.608, 2.264, 14.762], [5.8, 5.344, 16.882], [10.401, 3.878, 14.993], [5.738, 3.678, 19.319], [0.677, 7.801, 12.605], [0.37, 3.312, 18.448], [2.72, 9.989, 16.292], [1.738, 5.054, 18.983], [3.012, 3.188, 15.416], [3.01, 7.102, 18.968], [8.059, 6.874, 14.943], [6.916, 1.584, 19.17], [7.863, 5.422, 11.521], [8.291, 10.285, 11.659], [8.115, 5.024, 20.973]]}, "structure_after_r2SCAN": {"cell_angstrom": [10.5, 10.5, 30.0], "elements": "Si O Si O O O O O O Si O O Si O O O Si O O O Si O O O Si O O O O O Si O Si Si Si Si Si Si O O O O O Si Si O O O Si O O Si O Si Si O O Si O Si O O O O Si O O O O O Si O O Hf O O O O O O O O Hf Hf O Hf O O Hf O O O O O O O O O Hf Hf Hf Hf Hf Hf Hf O Hf O O O O O Hf Hf Hf Hf O O O Hf O O O Hf O O O Hf O O O O O Hf Hf O O O O Hf O Hf O O Gd Cs O O O O O Gd Gd Cs O Cs Gd O Cs O", "tags": "0010100110000100011111110000010100001110001101101101011001100100011011102112212211121121212121122212121112211112112122112222112222121221121212211111111111111111", "positions_angstrom": [[4.132, 8.754, 6.036], [2.688, 8.373, 5.334], [0.75, 9.067, 13.369], [7.721, 10.191, 6.397], [0.759, 10.314, 12.215], [3.812, 10.216, 6.644], [1.936, 1.716, 6.154], [4.137, 3.126, 10.307], [4.108, 9.075, 12.199], [5.612, 3.394, 6.748], [0.353, 2.418, 8.244], [10.269, 0.332, 6.75], [8.254, 7.881, 8.572], [0.883, 2.388, 12.907], [8.756, 3.938, 8.007], [3.432, 5.638, 8.454], [9.342, 2.672, 8.838], [1.917, 1.678, 10.668], [3.039, 6.589, 12.205], [6.773, 3.163, 10.931], [4.092, 7.648, 11.517], [5.815, 5.341, 9.916], [8.99, 3.552, 12.801], [1.424, 6.381, 10.187], [0.407, 1.832, 6.706], [3.043, 1.366, 8.424], [9.001, 9.326, 8.554], [4.945, 4.82, 6.325], [0.233, 7.231, 5.656], [2.136, 9.121, 14.106], [9.237, 6.753, 6.094], [3.619, 7.757, 9.944], [8.638, 3.799, 6.38], [2.546, 6.866, 9.079], [3.883, 5.871, 6.899], [1.753, 7.31, 6.182], [1.429, 6.406, 11.857], [0.093, 3.75, 13.294], [4.32, 0.544, 10.568], [9.83, 2.774, 5.879], [2.514, 5.866, 6.004], [5.71, 3.415, 8.352], [3.124, 0.958, 12.858], [5.753, 9.476, 16.627], [7.04, 8.724, 6.178], [1.316, 1.024, 16.588], [7.191, 8.721, 16.595], [8.46, 1.379, 8.36], [5.584, 3.732, 9.913], [9.959, 9.299, 14.308], [4.424, 7.41, 6.924], [8.217, 3.817, 11.401], [5.634, 8.903, 5.374], [6.743, 6.342, 10.771], [1.647, 1.166, 12.189], [9.16, 6.843, 7.717], [8.917, 5.226, 5.666], [3.372, 1.694, 9.968], [7.731, 7.402, 10.008], [3.354, 1.25, 6.855], [6.888, 8.104, 7.7], [0.768, 5.027, 12.473], [7.098, 3.296, 6.083], [4.581, 2.198, 6.344], [8.854, 0.055, 7.51], [5.81, 0.591, 12.805], [3.03, 5.308, 16.578], [1.863, 7.658, 7.801], [9.277, 3.118, 10.369], [5.672, 7.135, 11.68], [4.447, 0.173, 12.187], [8.114, 7.74, 5.431], [9.473, 1.376, 24.147], [4.534, 6.41, 16.932], [5.809, 6.482, 18.683], [6.664, 1.373, 24.198], [9.474, 4.878, 24.145], [8.321, 8.362, 20.558], [1.734, 3.125, 22.386], [4.229, 8.374, 24.148], [5.178, 0.291, 15.92], [8.522, 4.601, 16.484], [1.64, 8.374, 18.761], [0.268, 10.123, 23.774], [8.795, 1.44, 16.418], [4.421, 2.958, 20.014], [4.224, 1.381, 24.143], [5.549, 1.254, 20.099], [8.101, 1.375, 22.674], [0.308, 8.372, 20.34], [4.265, 6.624, 22.189], [1.33, 8.628, 16.793], [9.48, 8.376, 24.148], [8.361, 6.68, 18.506], [5.742, 9.832, 18.271], [4.221, 4.878, 24.149], [6.663, 4.874, 24.199], [4.259, 3.132, 22.188], [7.282, 4.929, 18.058], [5.518, 6.625, 23.774], [7.188, 8.319, 18.888], [2.853, 4.876, 22.672], [9.744, 3.235, 20.126], [9.757, 6.55, 20.069], [4.428, 6.861, 20.166], [6.984, 3.125, 22.385], [0.271, 6.625, 23.77], [8.544, 3.194, 18.477], [0.504, 10.143, 18.618], [8.36, 1.364, 20.53], [3.18, 2.836, 18.475], [9.51, 3.124, 22.191], [9.75, 3.116, 16.658], [1.741, 1.354, 18.664], [8.101, 4.875, 22.674], [4.382, 10.126, 20.015], [9.513, 10.123, 22.19], [1.414, 4.876, 24.196], [4.607, 8.312, 16.257], [9.714, 10.16, 20.152], [1.414, 1.374, 24.202], [6.67, 8.376, 24.2], [6.987, 10.124, 22.382], [5.514, 3.125, 23.772], [8.454, 9.958, 18.555], [3.058, 10.15, 18.448], [6.989, 6.626, 22.388], [5.521, 10.123, 23.772], [1.737, 10.125, 22.386], [4.264, 10.122, 22.191], [0.606, 6.653, 18.54], [9.514, 6.626, 22.188], [0.425, 4.829, 20.308], [2.856, 8.376, 22.674], [2.85, 1.376, 22.675], [3.054, 1.296, 20.52], [3.557, 4.907, 20.366], [1.74, 6.627, 22.38], [5.657, 8.466, 20.31], [0.264, 3.124, 23.774], [0.365, 1.509, 20.18], [8.106, 8.375, 22.675], [1.421, 8.374, 24.197], [3.079, 8.415, 20.546], [9.954, 9.993, 16.557], [6.652, 2.525, 14.675], [6.03, 5.242, 16.459], [10.601, 3.832, 14.879], [5.957, 3.547, 18.857], [0.588, 7.672, 12.431], [0.58, 3.166, 18.172], [2.864, 9.911, 15.96], [2.006, 4.924, 18.566], [3.144, 2.989, 15.244], [3.286, 6.994, 18.524], [8.373, 6.714, 14.677], [7.176, 1.415, 18.652], [7.869, 5.413, 11.51], [8.208, 10.145, 11.824], [8.346, 4.893, 20.516]]}, "run_times": ["melt and quench of 2 cells with the learned potential PET-MAD, 64 runs (160 atoms): 2,176 to 5,678 s each on 4 vCPUs (AMD EPYC, Intel Xeon).", "r²SCAN relaxation in VASP, 126 runs (160 atoms): 1,190 to 7,216 s each on 16 vCPUs (AMD EPYC, Intel Xeon).", "HSE06 single point in VASP, 4 runs (160 atoms): 1,273 to 1,780 s each on 16 vCPUs (AMD EPYC, Intel Xeon)."]}